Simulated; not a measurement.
{"formula": "PaSbS4", "space_group": "C2/m", "property": "Mössbauer parameters", "of": {"nucleus": "121Sb"}, "method": {"name": "r²SCAN+rVV10", "program": "dft", "known_error": "In our tests its isomer shifts missed 16 measured ones by 0.5 mm/s on average, and its quadrupole couplings missed 83 measured ones of various elements, three of them Sb's, by 10% in the median."}, "notes": ["The parameters are for atoms at rest. Velocities are for the γ ray of 37.13 keV. The coupling is eQVzz, for the ground level's tabulated quadrupole moment Q of −543 mb (Stone, IAEA, INDC(NDS)-0833, 2021).", "The isomer shift is against InSb, from the density at the nucleus by a straight line that is fitted to the measured shifts of 16 sites. In our tests that line put InSb itself at +0.47 mm/s, and not at zero. How well it ranks similar crystals hasn't been tested.", "Spin–orbit coupling is left out, which can move the gradients at and beside Pa and Sb. In our tests it moved some heavy elements' by next to nothing, and Bi's in Bi₂Se₃ by over half.", "The remaining notes are on the crystal's structure and ground state.", "Few compounds of Pa have been made, so a missing competing phase is likelier than usual.", "Without spin–orbit coupling, a narrow gap in r²SCAN+rVV10 of a compound of Sb, Te, Hg or Tl can be too wide as well as too narrow.", "With spin–orbit coupling a gap in r²SCAN+rVV10 is usually too narrow, so it needn't be nearer the real one than the gap without."], "structure": {"cell": {"a": 13.418, "b": 4.006, "c": 6.883, "beta": 120.74}, "sites": [["Pa", "2a", 0, 0, 0], ["Sb", "2d", 0, 0.5, 0.5], ["S", "4i", 0.1211, 0, 0.8015], ["S", "4i", 0.3785, 0, 0.7197]], "relaxed_in": "r²SCAN+rVV10", "starting_structure": "a calculated one from the Alexandria database"}, "values": {"sites": {"Sb": {"isomer_shift_mm_per_s": -8.3, "quadrupole_coupling_mm_per_s": -2.2, "Vzz_1e21_V_per_m2": 5.02, "asymmetry": 0.38, "Vzz_axis": "along c"}}}, "ground_state": {"method": "r²SCAN+rVV10", "program": "dft", "energy_above_hull_meV_per_atom": 57, "magnetic_order": "none"}, "notes_on_the_results": {"notes": ["By Löwdin's projections, Sb's valence shell holds 1.93 s and 2.20 p electrons, of which the p orbital along the axis of Vzz holds 0.70 electrons, and the two across it 0.75 each on average. These counts move charge from anions to cations, so they compare only between sites with like neighbours, and to about 0.03 electron. In our tests an imbalance of under 0.2 electron followed the gradient poorly. In a few test crystals an s electron was worth about −19 mm/s of shift, and a p electron +1."]}, "run_times": {"this_property": ["r²SCAN+rVV10 single point with electric field gradients (6 atoms, 240 k-points): 39 s on 4 vCPUs (Intel Xeon).", "r²SCAN+rVV10 single point (6 atoms, 240 k-points): 41 s on 4 vCPUs (Intel Xeon).", "Together these used 5.3 vCPU-minutes."]}}